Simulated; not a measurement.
{"formula": "CuAlO(AsO4)", "space_group": "P2_1/c", "property": "lattice thermal conductivity", "of": {"temperature_K": 300}, "method": {"name": "the phonons' Boltzmann equation with three-phonon, four-phonon and isotope scattering but none by spins, and wave-like tunnelling between branches, on forces from r²SCAN", "program": "The DFT code, phono3py 4.13 and FourPhonon 1.3, with our own scripts for the force constants", "known_error": "In our test of r²SCAN near 300 K on 44 crystals that are bonded in three dimensions, it lay typically 13% above single crystals' measured values and 50% above polycrystals', and one in ten was off by a factor of 2. None of those was a metal or a magnet, or held hydrogen."}, "notes": ["The conductivity is a mean over directions, for the perfect lattice as it is at 0 K, whether or not that survives to this temperature.", "The force constants were fitted to the forces in 70 randomly displaced supercells, with Born charges found by perturbation theory with PBEsol+U, on the crystal as relaxed in that, with a U of 7 eV on Cu.", "The forces are those of the antiferromagnetic state that was calculated, at 0 K. Heat that the spins carry is left out, and so is their scattering of phonons. That scattering would lower the lattice's part, above all where the spins are disordered. In our test at 300 K, MnF₂, MnO and MnTe, and NiO and Fe₂O₃ with a U, came out at 0.7 to 1.4 times their measured conductivities, but Cr₂O₃ at 3.4 times.", "The strongest bonds set the cubic forces' share, which says little of a loosely held atom.", "The carriers' medians are weighted by the heat that each mode carries, and that of the free path needn't be the product of the other two. These medians follow whichever modes still carry the heat, so more scattering can raise them.", "Branches are counted from the lowest at each wavevector.", "The phonons' mesh has 175 wavevectors, and a listed mode's share of the heat is that of all its equivalent wavevectors together. The modes nearest Γ also stand for the longer waves that the mesh misses, so their shares, and those of the lowest frequencies, depend on the mesh.", "Tunnelling between branches is in the conductivity, and is left out of the shares of the heat and of the medians.", "An element's sites are numbered in the order in which the structure lists them.", "The heat capacity and the diffusivity too are the vibrations' alone.", "Wavevectors q are in the reciprocal axes of the conventional cell.", "The remaining notes are on the crystal's structure and ground state.", "r²SCAN can choose the wrong magnetic order, or give one to a crystal that really has none."], "caution": "The crystal's structure or ground state is in some doubt; see the notes after the results.", "structure": {"cell": {"a": 7.331, "b": 10.206, "c": 5.642, "beta": 100.26}, "sites": [["Cu", "4e", 0.0395, 0.1403, 0.0898], ["Al", "4e", 0.3535, 0.178, 0.5632], ["As", "4e", 0.2267, 0.6099, 0.9222], ["O", "4e", 0.0678, 0.6941, 0.0416], ["O", "4e", 0.1279, 0.5406, 0.6533], ["O", "4e", 0.2632, 0.2224, 0.2661], ["O", "4e", 0.3045, 0.0125, 0.6131], ["O", "4e", 0.405, 0.7032, 0.8757]], "relaxed_in": "r²SCAN", "starting_structure": "a measured one from the Crystallography Open Database"}, "values": {"conductivity_W_per_m_K": 7.1, "conductivity_by_axis_W_per_m_K": {"a": 6.7, "b": 8.4, "c": 5.7}, "principal_conductivities_W_per_m_K": [5.1, 7.6, 8.4], "isotopically_pure_conductivity_W_per_m_K": 7.1, "conductivity_in_100_nm_grains_W_per_m_K": 4.2, "conductivity_by_axis_within_one_100_nm_grain_W_per_m_K": {"a": 3.9, "b": 5.0, "c": 3.5}, "frequency_below_which_heat_is_carried_in_100_nm_grains_cm-1": {"50%": 69, "90%": 235}, "percent_of_heat_by_the_lowest_three_branches_in_100_nm_grains": 59, "lattice_thermal_diffusivity_mm2_per_s": 3.2, "isochoric_heat_capacity_MJ_per_m3_K": 2.23, "heat_carriers": {"median_free_path_nm": 76, "median_speed_km_per_s": 2.7, "median_lifetime_ps": 21, "percent_of_heat_capacity_that_carries_half_the_heat": 0.7}, "frequency_below_which_heat_is_carried_cm-1": {"50%": 54, "90%": 176}, "percent_of_heat_by_frequency_cm-1": {"0 to 25": 10, "25 to 50": 34, "50 to 75": 30, "75 to 100": 8, "100 to 125": 4, "125 to 150": 2, "150 to 175": 2, "175 to 200": 2, "200 to 225": 2, "225 to 250": 1, "over 250": 5}, "percent_of_heat_by_branch": {"1": 25, "2": 32, "3": 19, "4": 4, "5": 2, "6": 1, "7 to 96": 18}, "modes_that_carry_the_most_heat": [{"branch": 2, "at": "q = (0, 1/5, 1/7)", "equivalent_wavevectors": 4, "frequency_cm-1": 38, "speed_km_per_s": 3.5, "lifetime_ps": 56, "percent_of_heat": 3.7}, {"branch": 1, "at": "q = (0, 1/5, 0)", "equivalent_wavevectors": 2, "frequency_cm-1": 18, "speed_km_per_s": 2.7, "lifetime_ps": 200, "percent_of_heat": 3.4}, {"branch": 2, "at": "q = (0, 1/5, 0)", "equivalent_wavevectors": 2, "frequency_cm-1": 22, "speed_km_per_s": 3.4, "lifetime_ps": 110, "percent_of_heat": 3.1}, {"branch": 2, "at": "q = (1/5, 1/5, 0)", "equivalent_wavevectors": 4, "frequency_cm-1": 40, "speed_km_per_s": 3.5, "lifetime_ps": 44, "percent_of_heat": 3.1}, {"branch": 1, "at": "q = (0, 0, 1/7)", "equivalent_wavevectors": 2, "frequency_cm-1": 24, "speed_km_per_s": 2.9, "lifetime_ps": 110, "percent_of_heat": 3.1}, {"branch": 2, "at": "q = (1/5, 0, 0)", "equivalent_wavevectors": 2, "frequency_cm-1": 31, "speed_km_per_s": 3.3, "lifetime_ps": 72, "percent_of_heat": 2.8}, {"branch": 1, "at": "q = (1/5, 1/5, 0)", "equivalent_wavevectors": 4, "frequency_cm-1": 32, "speed_km_per_s": 2.8, "lifetime_ps": 47, "percent_of_heat": 2.1}, {"branch": 1, "at": "q = (1/5, 0, 0)", "equivalent_wavevectors": 2, "frequency_cm-1": 27, "speed_km_per_s": 2.7, "lifetime_ps": 78, "percent_of_heat": 2.1}], "heat_capacity_weighted_anharmonic_linewidth_percent_of_frequency": 1.4, "cubic_forces_at_classical_thermal_displacements_percent_of_harmonic": 15, "four_phonon_percent_of_heat_carrying_phonons_scattering": 10, "tunnelling_percent_of_conductivity": 6}, "ground_state": {"method": "r²SCAN", "program": "dft", "energy_above_hull_meV_per_atom": 0, "magnetic_order": "antiferromagnetic"}, "notes_on_the_results": {"notes": ["The direction of the lowest principal value lies 28° from c.", "The conductivity would be 11% higher without four-phonon scattering, and unchanged in the relaxation-time approximation.", "Our own correction for the longest sound waves, which phono3py's mesh samples poorly, gives 17% of the conductivity.", "The grains' walls are taken to scatter every phonon. The conductivity in grains includes 0.43 W/(m K) of tunnelling, which was calculated again with the walls' scattering added to the modes' widths. The values by axis within one grain include tunnelling.", "Tunnelling isn't calculated again for the mean values without four-phonon scattering and with one isotope of each element, but is held at 0.43 W/(m K).", "By the fitted force constants, the lowest optical mode at Γ is 68 cm⁻¹, with 35% of its kinetic energy on O (12% on O3), 31% on As, 23% on Cu and 11% on Al; and the lowest mode of the waves that double the cell, at q = (0, 1/2, 0), is 44 cm⁻¹, moving the atoms mostly along c, with 33% of its kinetic energy on O, 30% on As, 26% on Cu and 11% on Al. A mode can be low because its atoms are heavy, so these shares needn't show which atom is held most loosely.", "A separate calculation of its harmonic spectrum, by frozen waves, found no imaginary mode at its own wavevectors.", "The remaining notes are on the crystal's structure and ground state.", "Without a U, the gap in r²SCAN of a compound with moments on an open d shell can be several times too narrow."]}, "run_times": {"this_property": ["Drawing of randomly displaced supercells: 4 s on 4 vCPUs (Intel Xeon).", "r²SCAN single point, 74 runs (spin-polarised): from 26 s (96 atoms, 6 k-points) to 3.0 min (160 atoms, 12 k-points) on 16 vCPUs (AMD EPYC), summing to 76 min.", "PBEsol+U single point, 2 runs (32 atoms, 24 k-points, spin-polarised): 30 to 34 s each on 4 vCPUs (AMD EPYC).", "PBEsol+U single point (32 atoms, 108 k-points, spin-polarised): 42 s on 16 vCPUs (AMD EPYC).", "PBEsol+U search for the lowest filling of the orbitals (32 atoms, 6 k-points, spin-polarised, light settings): 33 s on 4 vCPUs (AMD EPYC).", "PBEsol+U relaxation (32 atoms, 24 k-points, spin-polarised, 6 steps): 27 s on 16 vCPUs (AMD EPYC).", "PBEsol+U single point with band energies, 2 runs (32 atoms, 108 k-points, spin-polarised): 57 s (bands at 29 k-points) and 70 s (bands at 68 k-points) on 16 vCPUs (AMD EPYC).", "PBEsol+U DFPT permittivity and Born charges with their ground state (32 atoms, 40 k-points, further k-points of its own for the field's response, spin-polarised): 2.3 min on 16 vCPUs (AMD EPYC).", "phono3py and FourPhonon, phonon Boltzmann transport with three-phonon scattering and randomly sampled four-phonon processes, after a fit of force constants to given forces (32 atoms, 175 three-phonon q-points): 11 min on 16 vCPUs (AMD EPYC).", "Together these used 25 vCPU-hours."]}}